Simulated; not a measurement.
{"formula": "Ga2SbP", "space_group": "I-42d", "property": "point defect", "of": {"defect": "C on P's site"}, "method": {"name": "HSE06 supercell at one k-point, with the atoms held where r²SCAN left them after a search in PBEsol, and corrected for its size", "program": "VASP 6.6.1, with our DFT code for the band gap and the permittivities, and pydefect 0.10.1 for the correction"}, "notes": ["Charges from +1 to −1 were calculated, in a supercell of 48 atoms whose images lie 10.8 Å apart. There, at one mean-value k-point, away from Γ, VASP relaxed ten defect structures with PBEsol, and then, with r²SCAN, the best at each charge that the defect held. A relaxation stops, often at its first step in the second functional, once it is predicted to gain under 4 meV more in the first or 8 meV in the second, and that gain is counted. One that runs out of steps may have up to 50 meV left. The size correction (after Kumagai and Oba) uses a static permittivity of 14.0.", "Only the nearest neighbours are listed, so longer bonds may be left out.", "A shallow level's depth isn't the hybrid's own, since the model takes its mass and permittivity from the study in r²SCAN.", "The remaining notes are on the crystal's structure and ground state.", "The gap in r²SCAN is typically 20 to 30% too narrow, by our tests.", "With spin–orbit coupling a gap in r²SCAN is usually too narrow, so it needn't be nearer the real one than the gap without."], "caution": "Some of these results are doubtful; see the notes after them.", "structure": {"cell": {"a": 5.795, "c": 11.494}, "sites": [["Ga", "8d", 0.2872, 0.25, 0.125], ["Sb", "4a", 0, 0, 0], ["P", "4b", 0, 0, 0.5]], "relaxed_in": "r²SCAN", "starting_structure": "a calculated one from the Alexandria database"}, "values": {"host_band_gap_eV": 1.6, "stable_charges": [0, -1], "transition_levels": [{"charges": "0/-1", "above_valence_band_eV": 0.03, "below_conduction_band_eV": 1.57, "kind": "shallow acceptor"}]}, "ground_state": {"method": "r²SCAN", "program": "our DFT code", "energy_above_hull_meV_per_atom": 37, "magnetic_order": "none"}, "notes_on_the_results": {"notes": ["VASP then ran HSE06 on two of the defect's structures and on the perfect cell, with the atoms held. Those are the states that were stable in r²SCAN or might become so, and the hybrid hasn't tested any other charge. The valence-band top is the perfect cell's highest level, moved by r²SCAN's step from its k-point to the true top, and the gap of 1.6 eV is HSE06's by our DFT code. These values leave out spin–orbit coupling, which narrows the ground state's gap by 0.10 eV.", "As the Fermi level rises through the gap, the defect's charge goes from 0 to −1. (0/−1) is shallow: no deeper state of its hole was found, and a hydrogen-like model with a calculated band mass of 0.39 free-electron masses binds it by roughly 0.027 eV. No positive state was found to be stable in the gap.", "Counting from the valence-band top, the study from r²SCAN's energies, in the same gap, has (0/−1) shallow, about 0.027 eV from the valence-band top by a hydrogen-like model.", "At a charge of −1, it has 4 Ga at 2.04 Å, where P had 4 Ga at 2.38 Å.", "In HSE06 some of the charge is in a band at a charge of 0, so that state is left out.", "These further numbers aren't settled. A state at a charge of 0 isn't counted, since some of the charge is in a band. If it is counted, then by HSE06's own states, at 0 and −1, (0/−1) lies 0.04 eV above the valence-band top. The energy of so spread a hole depends on the cell. At its one k-point, the perfect crystal's highest filled level lies 0.27 eV below the valence-band top, and the hole gains up to 0.11 eV by exchange with itself."], "on_the_method": {"known_error": "Only two deep acceptors' levels were checked, which were 0.06 and 0.13 eV deeper than measured."}}, "run_times": {"this_property": ["Our DFT code, r²SCAN single point (8 atoms, 75 k-points): 10 s on 4 vCPUs (Intel Xeon Platinum 8259CL).", "Our DFT code, HSE06 single point with band energies (8 atoms, 75 k-points, bands at 3 k-points): 62 s on 16 vCPUs (Intel Xeon).", "Our DFT code, r²SCAN single point with band energies (8 atoms, 5×5×5 k-mesh, bands at 4 k-points): 13 s on 4 vCPUs (Intel Xeon Platinum 8259CL).", "Our DFT code, r²SCAN DFPT Γ-point phonons, permittivity and Born charges with their ground state (8 atoms, 147 k-points, 9×9×9 k-mesh for the density and further k-points of its own for the field's response): 66 s on 16 vCPUs (AMD EPYC).", "pydefect, finite-size charge corrections, 10 runs: 2 to 3 s each on 4 vCPUs (Intel Xeon), summing to 24 s.", "Its runs, timed or not, include those on the perfect crystal, and the semilocal search for the defect's structures."]}}